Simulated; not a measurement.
{"series": "Exchange of F in ZnF2 with a co-reactant, in the gas", "what_changes": "the co-reactant", "about": "These values are gathered from the members' own records, and the series may have further members that aren't given here. A pair of members is compared in the methods that have both. The methods disagree on it if two put it in opposite orders, each by more than any stated margin, and it's otherwise too close to tell if one is within that margin. Signs are counted likewise. A percentage is null where the mean size is within the margin. Agreement between methods doesn't show that they're right.", "quantities": [{"quantity": "the reaction's enthalpy at 298 K, in kJ/mol", "methods_and_checks": ["Single points, in Gaussian bases, on PBE0-D3(BJ) structures, with shared vibrational and spin–orbit terms. CCSD(T) is in a triple-zeta basis, with MP2's correction to quadruple zeta. A member may never have been made. The check that follows covers only the members that are marked as within it. On 30 measured exchange enthalpies (nearly all the mean, per ligand, of replacing all of a centre's halides, methyls or hydrides with HF or water), ωB97M-V is off by a mean of 5 kJ/mol (11%), and passes the marks that were set beforehand."], "members": [{"member": "NH3, which leaves NH2 on the centre and gives H–F", "ωB97M-V": 38.5, "PBE0-D3(BJ)": 35.3, "r²SCAN-D4": 39.8, "ωB97M(2)": 36.7, "CCSD(T)": 30.9}, {"member": "H2O, which leaves OH on the centre and gives H–F", "ωB97M-V": 25.1, "PBE0-D3(BJ)": 23.3, "r²SCAN-D4": 24.4, "ωB97M(2)": 22.5, "CCSD(T)": 19.6}, {"member": "H2S, which leaves SH on the centre and gives H–F", "ωB97M-V": -33.1, "PBE0-D3(BJ)": -40.2, "r²SCAN-D4": -32.6, "ωB97M(2)": -33.1, "CCSD(T)": -36.5}], "agreement": {"margin": 4.0, "all methods": {"on_each_member's_sign": {"agree": 3, "disagree": 0}, "on_each_pair's_order": {"agree": 3, "disagree": 0}}, "PBE0-D3(BJ) against ωB97M-V": {"on_each_member's_sign": {"agree": 3, "disagree": 0}, "on_each_pair's_order": {"agree": 3, "disagree": 0}, "mean_difference": -4.03, "mean_absolute_difference_as_percent_of_the_mean_size": 12.5, "mean_absolute_difference_in_changes_between_members_as_percent_of_their_mean_size": 7.4}, "r²SCAN-D4 against ωB97M-V": {"on_each_member's_sign": {"agree": 3, "disagree": 0}, "on_each_pair's_order": {"agree": 3, "disagree": 0}, "mean_difference": 0.367, "mean_absolute_difference_as_percent_of_the_mean_size": 2.6, "mean_absolute_difference_in_changes_between_members_as_percent_of_their_mean_size": 2.8}, "ωB97M(2) against ωB97M-V": {"on_each_member's_sign": {"agree": 3, "disagree": 0}, "on_each_pair's_order": {"agree": 3, "disagree": 0}, "mean_difference": -1.47, "mean_absolute_difference_as_percent_of_the_mean_size": 4.6, "mean_absolute_difference_in_changes_between_members_as_percent_of_their_mean_size": 3.6}, "CCSD(T) against ωB97M-V": {"on_each_member's_sign": {"agree": 3, "disagree": 0}, "on_each_pair's_order": {"agree": 3, "disagree": 0}, "mean_difference": -5.5, "mean_absolute_difference_as_percent_of_the_mean_size": 17.1, "mean_absolute_difference_in_changes_between_members_as_percent_of_their_mean_size": 5.9}}}, {"quantity": "the saddle point's enthalpy over the separate reactants at 298 K, in kJ/mol", "methods_and_checks": ["Single points, in Gaussian bases, on PBE0-D3(BJ) structures, with shared vibrational and spin–orbit terms. CCSD(T) is in a triple-zeta basis, with MP2's correction to quadruple zeta. A member may never have been made. The check that follows covers only the members that are marked as within it. A check on 9 measured activation energies (of β-hydride elimination from alkyls of B, Al and Ga, and of the decay of SiH4, Si2H6 and GeH4) missed its marks, as only 5 gave a saddle in PBE0. With ωB97M-V added for such saddles, 9 of the same cases give one, and ωB97M-V is off by a mean of 10 kJ/mol (6.3%), and most on Si2H6, whose saddle lies under its products. Its changes between like molecules are 83% off, and too few are clear for a verdict. Any complex of the two reactants isn't calculated here. Where a Lewis acid meets a base such as NH3 or H2O, the barrier from their complex can be higher by 100 kJ/mol or more."], "members": [{"member": "NH3, which leaves NH2 on the centre and gives H–F", "note": "The saddle lies below the separate reactants, which first bind to each other. In enthalpy the saddle lies below the separate products, so parting those takes more than this barrier.", "ωB97M-V": -9.2, "PBE0-D3(BJ)": -17.4, "r²SCAN-D4": -18.8, "ωB97M(2)": -8.5, "CCSD(T)": -17.1}, {"member": "H2O, which leaves OH on the centre and gives H–F", "note": "The saddle lies below the separate reactants, which first bind to each other. In enthalpy the saddle lies below the separate products, so parting those takes more than this barrier.", "ωB97M-V": -13.5, "PBE0-D3(BJ)": -18.2, "r²SCAN-D4": -23.2, "ωB97M(2)": -12.0, "CCSD(T)": -21.4}, {"member": "H2S, which leaves SH on the centre and gives H–F", "note": "The saddle lies below the separate reactants, which first bind to each other.", "ωB97M-V": -11.6, "PBE0-D3(BJ)": -24.3, "r²SCAN-D4": -28.1, "ωB97M(2)": -9.5, "CCSD(T)": -15.5}], "agreement": {"margin": 4.0, "all methods": {"on_each_member's_sign": {"agree": 3, "disagree": 0}, "on_each_pair's_order": {"agree": 0, "disagree": 1, "too_close_to_tell": 2}}, "PBE0-D3(BJ) against ωB97M-V": {"on_each_member's_sign": {"agree": 3, "disagree": 0}, "on_each_pair's_order": {"agree": 0, "disagree": 0, "too_close_to_tell": 3}, "mean_difference": -8.53, "mean_absolute_difference_as_percent_of_the_mean_size": 74.6, "mean_absolute_difference_in_changes_between_members_as_percent_of_their_mean_size": null}, "r²SCAN-D4 against ωB97M-V": {"on_each_member's_sign": {"agree": 3, "disagree": 0}, "on_each_pair's_order": {"agree": 1, "disagree": 0, "too_close_to_tell": 2}, "mean_difference": -11.9, "mean_absolute_difference_as_percent_of_the_mean_size": 104.4, "mean_absolute_difference_in_changes_between_members_as_percent_of_their_mean_size": null}, "ωB97M(2) against ωB97M-V": {"on_each_member's_sign": {"agree": 3, "disagree": 0}, "on_each_pair's_order": {"agree": 0, "disagree": 0, "too_close_to_tell": 3}, "mean_difference": 1.43, "mean_absolute_difference_as_percent_of_the_mean_size": 12.5, "mean_absolute_difference_in_changes_between_members_as_percent_of_their_mean_size": null}, "CCSD(T) against ωB97M-V": {"on_each_member's_sign": {"agree": 3, "disagree": 0}, "on_each_pair's_order": {"agree": 1, "disagree": 0, "too_close_to_tell": 2}, "mean_difference": -6.57, "mean_absolute_difference_as_percent_of_the_mean_size": 57.4, "mean_absolute_difference_in_changes_between_members_as_percent_of_their_mean_size": null}}}]}